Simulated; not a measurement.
{"formula": "V5Si3B", "space_group": "P6_3/mcm", "property": "optical response and colour of a metal", "method": {"name": "r²SCAN", "program": "dft", "known_error": "In our tests on 21 metals, its reflectance near 633 nm missed the measured one by 4 percentage points in the median, but by 19 to 28 in copper, TiN and AuAl₂, and in an earlier test by 38 in VN."}, "notes": ["The spectrum is that of independent particles, without local fields or spin–orbit coupling. The free electrons' damping isn't calculated, but taken as 0.1 eV. The transitions between bands are smeared by 0.1 eV, and their lifetimes, which would smooth peaks and dips, are left out.", "A reflectance is a flat surface's at normal incidence, and the colour is that of its mirror reflection in daylight. They and ε are means over polarisations. The film is free-standing and has that mean ε, and the sunlight is AM1.5G. The sphere is far smaller than the wavelength, and a value for a range is a mean over photon energy.", "The lowest plasmon is taken as the first energy at which ε₁ rises through zero with an ε₂ under 2, or under 5 if that zero is sharp. The strongest peak of energy loss can lie far higher. Over 8 eV ε₁ often grazes zero, so the plasmon can be many eV wide, and another zero could have counted. Its energy hasn't been tested against measurement."], "structure": {"cell": {"a": 7.17, "c": 4.806}, "sites": [["V", "4d", "1/3", "2/3", 0], ["V", "6g", 0.2475, 0, 0.25], ["Si", "6g", 0.5978, 0, 0.25], ["B", "2b", 0, 0, 0]], "relaxed_in": "r²SCAN", "starting_structure": "a calculated one from the Materials Project"}, "values": {"unscreened_plasma_energy_of_free_electrons_eV": 2.94, "least_unscreened_plasma_energy_over_polarisations_eV": 2.74, "polarisation_of_plasmon_and_onset": "along c", "lowest_plasmon_eV": 21.43, "interband_onset_eV": null, "reflectance_percent": {"450 nm": 45, "550 nm": 51, "633 nm": 53, "650 nm": 54}, "permittivity_at_633_nm": {"ε1": -0.03, "ε2": 18}, "interband_ε2": {"0.5 eV": 102, "0.75 eV": 63, "1 eV": 35, "1.25 eV": 29, "1.5 eV": 26, "2 eV": 18, "3 eV": 13, "5 eV": 9.8}, "plasmonic_quality_−ε1/ε2_at_633_nm": 0.0, "colour_CIELAB": {"L*": 77, "a*": -2, "b*": 6, "C*": 6}, "sunlight_absorbed_by_an_opaque_piece_percent": 42, "daylight_through_a_10_nm_film_percent": 25, "width_of_hyperbolic_range_eV": 0.0, "absorption_of_a_small_sphere_in_water_um2_per_um3": {"400 to 700 nm": 15, "700 to 1350 nm": 5.2}, "mean_interband_ε2_from_800_to_2500_nm": 47}, "ground_state": {"method": "r²SCAN", "program": "dft", "energy_above_hull_meV_per_atom": 1, "magnetic_order": "none"}, "notes_on_the_results": {"notes": ["The free electrons' plasma energy is 2.94 eV (2.7 across c and 3.3 along c). The plasmon is given for light polarised along c, where the crystal conducts best. That polarisation's ε₁ first rises through zero at 2.93 eV, but with an ε₂ of 11 that is too damped to count as a plasmon. The lowest zero that is sharp, or has little loss, is the plasmon at 21.43 eV.", "For light polarised along c, the ε₂ of the transitions between bands is already over 1 at 0.3 eV, the lowest energy that is looked at, so no onset is given. A clear window, in which it stays under 1 just above the plasmon, is looked for only where the plasmon lies under 5 eV.", "At 633 nm, by axis, ε is 1.7 + 18i across c and −3.5 + 19i along c. Depending on the polarisation, it reflects 51% across c and 57% along c, a contrast of 6 points.", "The absorption of a small sphere of it in water has no strong, clear peak between 0.5 and 5 eV, but rises to 41 μm² per μm³ by 5 eV. The sphere's plasmon needs ε₁ near −3.5 and a small ε₂.", "From 1.80 eV to 2.92 eV, ε₁ is negative for one polarisation and positive for another, and that is the widest of several such stretches. But to count as hyperbolic it has to be larger in size than ε₂ in both, and no such range is 0.05 eV wide. Within that stretch it comes nearest at 2.65 eV, where ε is 3.2 + 13i across c and −3.1 + 13i along c."]}, "run_times": {"this_property": ["r²SCAN single point with independent-particle optics (18 atoms, 324 k-points, 201 bands, k·p interpolation between the k-points): 2.5 min on 4 vCPUs (AMD EPYC)."]}}